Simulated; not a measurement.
{"formula": "Y2FeIr3P4", "space_group": "P-4m2", "property": "plasma frequency and Fermi velocity", "method": {"name": "r²SCAN", "program": "The DFT code and BoltzTraP2 26.3.1", "known_error": "In our tests on 28 metals, its plasma frequencies missed the measured ones by 13% in the median and were mostly too high, most of all in the magnets Fe and FeSn, at 1.7 and 2.6 times the measured."}, "notes": ["BoltzTraP2 interpolated the bands from 1183 irreducible k-points. The sums over the Fermi surface are at 300 K, without spin–orbit coupling. The plasma frequency is Drude's, unscreened. All electrons are taken to have one mean free path λ, which isn't calculated. Correlations that make electrons heavier are left out.", "These are the figures of the magnetic order that is given, and can change much with that order.", "The remaining notes are on the crystal's structure and ground state.", "r²SCAN puts the magnetic metals Cr, Fe and Co too low in energy beside many of their compounds, so one that has been made can seem unstable, most of all where that element is among its competing phases.", "r²SCAN can give a metal moments that are too large, or that the real one lacks, and can choose the wrong order."], "values": {"plasma_frequency_eV": 2.05, "rms_fermi_velocity_1e5_m_per_s": 2.45, "resistivity_times_mean_free_path_1e-16_ohm_m2": 33.7, "lowest_plasma_frequency_eV": 1.25, "highest_plasma_frequency_eV": 2.35, "resistivity_times_mean_free_path_along_best_axis_1e-16_ohm_m2": 26.7, "resistivity_times_mean_free_path_along_worst_axis_1e-16_ohm_m2": 71.2}, "structure": {"cell": {"a": 4.145, "c": 9.298}, "sites": [["Y", "2g", 0, 0.5, 0.259], ["Fe", "1a", 0, 0, 0], ["Ir", "1b", 0.5, 0.5, 0], ["Ir", "2g", 0, 0.5, 0.6147], ["P", "1c", 0.5, 0.5, 0.5], ["P", "1d", 0, 0, 0.5], ["P", "2g", 0, 0.5, 0.8706]], "relaxed_in": "r²SCAN", "starting_structure": "a calculated one from the Alexandria database"}, "ground_state": {"method": "r²SCAN", "program": "dft", "energy_above_hull_meV_per_atom": 83, "magnetic_order": "antiferromagnetic"}, "notes_on_the_results": {"notes": ["The plasma frequency is 2.35 eV in the ab plane and 1.25 along c, with a root mean square of 2.05. On their own k-mesh, these sums have 0.43 states per eV and atom at the Fermi level.", "The resistivity times λ is 26.7 × 10⁻¹⁶ Ω m² in the ab plane and 71.2 along c, with a harmonic mean of 33.7."]}, "run_times": {"this_property": ["r²SCAN single point with band energies, 11 runs (20 atoms, 288 k-points, spin-polarised): from 38 s (bands at 30 k-points) to 3.1 min (bands at 320 k-points) on 16 vCPUs (AMD EPYC), summing to 22 min.", "BoltzTraP2, band interpolation and Boltzmann transport, 5 runs (20 atoms, 14 bands): from 3 s (30 irreducible k-points) to 18 s (1,183 irreducible k-points) on 4 vCPUs (AMD EPYC), summing to 34 s.", "Together these used 5.8 vCPU-hours."]}}